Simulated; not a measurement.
{"material": "amorphous Si₀.₉Ho₀.₁O₁.₉₅ on Si", "family": "amorphous insulators on silicon, germanium and other cubic channels", "design": {"channel": "Si", "host": "Si", "guest": "Ho", "share": 0.1, "nitrogen": 0}, "what": "one cell of amorphous Si₀.₉Ho₀.₁O₁.₉₅", "formula": "Ho4O76Si35", "method": "Quenched from the melt with the learned potential PET-MAD, which also gave the vibrations, and relaxed with its cell in r²SCAN (our DFT code). The gap with vibrations is from one snapshot, so its difference from the gap at rest is noisy. A gap is at Γ. It passes over one filled level for every 20 anions, and up to as many empty ones that are spread over fewer than ten atoms. The optical permittivity is from r²SCAN in VASP.", "check_against_measurements": {"summary": "This method failed its check, against internal photoemission from one group on 12 channels and photoemission from seven groups on silicon. Between channels, a change in the insulator's conduction edge over the channel's valence edge was 0.68 eV off (root mean square), where 0.5 was allowed and predicting no change gives 0.70. A change of insulator was 0.69 eV off for electrons, against 0.64, and 0.87 for holes, against 0.92. Without silica, both were about twice as far off as predicting no change. Against internal photoemission, the conduction edges of insulators other than silica lay 0.5 eV too low on silicon, on average, and 0.5 eV too high on germanium. Barriers for holes were 0.7 eV too high on average, and Al₂O₃'s and HfO₂'s on silicon 0.9 to 2.3 eV too high. Nine of the alloy channels weren't compared, SiGe among them. The channel's gap, which the barrier for electrons subtracts, is unchecked, as are the density, the permittivity and the bonds.", "properties": {}}, "known_limit": "Where our DFT code holds a lanthanide's 4f shell in the core, it uses pslibrary's PAW files with an added f projector. That projector was set by agreement with VASP, so a repeat in VASP isn't wholly independent.", "caveats": ["The learned potential treated Ho as Y. DFT has Ho with its 4f shell in the core, so the edges leave out any 4f levels.", "By our own rule, a cell is partly crystallised if its cations' strongest Bragg peak is over half a perfect crystal's. Glassy ones have 0.15 to 0.4 of it, and some lie between.", "The hybrid's gaps of these glasses can miss those of real films by about 2 eV either way. Silica's is 9.9 eV against a measured 8.9 (Afanas'ev and Stesmans, 2000)."], "quench_ps": 13.8, "partly_crystallised": false, "density_g_cm3": 2.677, "optical_permittivity_zz": 2.205, "gap_ev": {"r2scan": 5.474, "hse06": 6.565, "dielectric_dependent_pbe0": 9.376, "dielectric_dependent_pbe0_with_vibrations": 9.076}, "cations": {"Ho": {"anions_around": 5.5, "median_bond_angstrom": 2.2}, "Si": {"anions_around": 4.0, "median_bond_angstrom": 1.622}}, "largest_force_left_ev_angstrom": 0.024, "structure_from_learned_potential": {"lattice_angstrom": [[12.092, 0.0, 0.0], [0.0, 12.092, 0.0], [0.0, 0.0, 12.092]], "sites_fractional": [["O", 0.6682, 0.3437, 0.7414], ["Si", 0.0452, 0.0978, 0.2792], ["Si", 0.9466, 0.1644, 0.6696], ["O", 0.1284, 0.3055, 0.0581], ["O", 0.9708, 0.7877, 0.7332], ["O", 0.7497, 0.0575, 0.5226], ["O", 0.3383, 0.0708, 0.5252], ["Si", 0.7595, 0.1389, 0.9449], ["O", 0.1669, 0.666, 0.2124], ["O", 0.267, 0.2899, 0.2297], ["O", 0.6261, 0.8808, 0.9768], ["O", 0.1918, 0.2277, 0.4823], ["O", 0.658, 0.4118, 0.1351], ["O", 0.3272, 0.6421, 0.4301], ["O", 0.4666, 0.8486, 0.37], ["Si", 0.6528, 0.3707, 0.4723], ["O", 0.9581, 0.6166, 0.8642], ["O", 0.312, 0.175, 0.0549], ["O", 0.801, 0.7783, 0.8855], ["O", 0.3859, 0.2764, 0.5648], ["Si", 0.9719, 0.1224, 0.8642], ["Si", 0.1175, 0.9004, 0.4232], ["Si", 0.434, 0.142, 0.1056], ["O", 0.6362, 0.2359, 0.459], ["Si", 0.7823, 0.3674, 0.679], ["O", 0.0204, 0.3623, 0.5128], ["Si", 0.3716, 0.757, 0.9946], ["Si", 0.9742, 0.8176, 0.6026], ["Si", 0.4305, 0.5588, 0.1372], ["O", 0.779, 0.7887, 0.109], ["O", 0.2431, 0.8781, 0.3831], ["O", 0.8507, 0.2532, 0.6692], ["O", 0.0005, 0.5997, 0.3495], ["O", 0.005, 0.1496, 0.5543], ["O", 0.5698, 0.3419, 0.9351], ["Ho", 0.9401, 0.9507, 0.0619], ["O", 0.6475, 0.6644, 0.9881], ["O", 0.026, 0.52, 0.6801], ["O", 0.0865, 0.8774, 0.5545], ["Si", 0.6162, 0.0413, 0.7481], ["O", 0.7061, 0.2187, 0.0381], ["Si", 0.9303, 0.7513, 0.8566], ["O", 0.4022, 0.6937, 0.121], ["O", 0.2134, 0.3056, 0.8695], ["Ho", 0.1061, 0.6519, 0.0185], ["O", 0.4149, 0.0762, 0.2174], ["O", 0.9988, 0.8012, 0.9589], ["O", 0.8454, 0.7508, 0.3223], ["Si", 0.628, 0.1124, 0.5083], ["Si", 0.2899, 0.184, 0.5658], ["Si", 0.6102, 0.3093, 0.0592], ["Ho", 0.3143, 0.7389, 0.2945], ["O", 0.46, 0.3742, 0.7423], ["O", 0.6674, 0.431, 0.3534], ["O", 0.317, 0.4307, 0.3871], ["Si", 0.9647, 0.4984, 0.7977], ["O", 0.5698, 0.0248, 0.4163], ["Si", 0.5701, 0.396, 0.8146], ["Si", 0.713, 0.7811, 0.9877], ["O", 0.9475, 0.7125, 0.5225], ["O", 0.1665, 0.3652, 0.6676], ["O", 0.6812, 0.1211, 0.8346], ["O", 0.4135, 0.8838, 0.9971], ["O", 0.0397, 0.8166, 0.3542], ["O", 0.3596, 0.4943, 0.5923], ["Si", 0.4383, 0.3889, 0.6107], ["Si", 0.747, 0.9334, 0.5769], ["O", 0.0163, 0.214, 0.345], ["O", 0.9983, 0.5657, 0.1313], ["O", 0.8731, 0.8999, 0.5788], ["O", 0.4842, 0.5219, 0.022], ["O", 0.5173, 0.9841, 0.8194], ["Si", 0.7457, 0.743, 0.2357], ["O", 0.244, 0.7537, 0.9809], ["Si", 0.2607, 0.4166, 0.2668], ["O", 0.9508, 0.0312, 0.2178], ["Si", 0.0922, 0.4463, 0.5909], ["O", 0.8737, 0.2031, 0.9053], ["O", 0.8444, 0.456, 0.7573], ["Si", 0.1736, 0.264, 0.7525], ["O", 0.4491, 0.6943, 0.903], ["O", 0.3226, 0.4936, 0.1748], ["O", 0.1339, 0.4551, 0.272], ["O", 0.0383, 0.0548, 0.9509], ["O", 0.5063, 0.2558, 0.1239], ["Si", 0.5426, 0.6034, 0.9315], ["O", 0.5083, 0.0713, 0.0168], ["O", 0.6681, 0.8547, 0.499], ["Si", 0.6427, 0.4974, 0.2386], ["O", 0.5471, 0.4164, 0.5381], ["Si", 0.0723, 0.5705, 0.2394], ["O", 0.8005, 0.0227, 0.9923], ["O", 0.6947, 0.9421, 0.6999], ["O", 0.193, 0.505, 0.9708], ["O", 0.0443, 0.2093, 0.7691], ["O", 0.0972, 0.0258, 0.3821], ["Si", 0.5929, 0.8847, 0.3905], ["Si", 0.2096, 0.2227, 0.1277], ["Si", 0.1405, 0.3878, 0.9507], ["Si", 0.0595, 0.2407, 0.4682], ["O", 0.5748, 0.1066, 0.6342], ["Ho", 0.3757, 0.009, 0.3709], ["O", 0.7583, 0.4007, 0.5509], ["O", 0.712, 0.6129, 0.2285], ["O", 0.1646, 0.5266, 0.5157], ["O", 0.0233, 0.4103, 0.88], ["O", 0.9235, 0.06, 0.7502], ["O", 0.5158, 0.5436, 0.2389], ["Si", 0.2943, 0.5265, 0.4803], ["Si", 0.5167, 0.9553, 0.9518], ["O", 0.5835, 0.5295, 0.8293], ["O", 0.1414, 0.1236, 0.1873], ["Si", 0.9563, 0.7173, 0.3882], ["O", 0.6567, 0.8338, 0.2825], ["O", 0.2436, 0.1693, 0.693]]}, "structure_after_r2scan": {"lattice_angstrom": [[12.527, -0.119, -0.014], [-0.119, 12.114, 0.037], [-0.014, 0.037, 11.688]], "sites_fractional": [["O", 0.6694, 0.34, 0.7506], ["Si", 0.0589, 0.0975, 0.2683], ["Si", 0.94, 0.172, 0.6609], ["O", 0.1397, 0.3115, 0.0629], ["O", 0.9688, 0.7922, 0.7353], ["O", 0.7493, 0.0557, 0.5171], ["O", 0.3288, 0.0714, 0.5238], ["Si", 0.7598, 0.139, 0.953], ["O", 0.1684, 0.6669, 0.212], ["O", 0.2723, 0.2945, 0.2347], ["O", 0.6286, 0.8821, 0.973], ["O", 0.1878, 0.2287, 0.4759], ["O", 0.6571, 0.4155, 0.135], ["O", 0.3315, 0.6448, 0.4364], ["O", 0.469, 0.8434, 0.372], ["Si", 0.6487, 0.3699, 0.4762], ["O", 0.9578, 0.6155, 0.8633], ["O", 0.3249, 0.1858, 0.0541], ["O", 0.8034, 0.7773, 0.885], ["O", 0.374, 0.2765, 0.5659], ["Si", 0.9619, 0.1192, 0.8597], ["Si", 0.1181, 0.9005, 0.4189], ["Si", 0.4377, 0.142, 0.1101], ["O", 0.641, 0.2354, 0.4568], ["Si", 0.7786, 0.3691, 0.6859], ["O", 0.028, 0.3714, 0.4924], ["Si", 0.3774, 0.755, 0.9944], ["Si", 0.9696, 0.8215, 0.6003], ["Si", 0.4333, 0.5599, 0.1425], ["O", 0.7755, 0.7896, 0.107], ["O", 0.241, 0.8733, 0.3846], ["O", 0.8498, 0.2612, 0.6647], ["O", 0.0009, 0.6008, 0.3448], ["O", 0.9981, 0.1613, 0.5427], ["O", 0.5648, 0.3366, 0.9426], ["Ho", 0.9309, 0.9429, 0.0613], ["O", 0.643, 0.6668, 0.9812], ["O", 0.0156, 0.5134, 0.6746], ["O", 0.079, 0.8829, 0.553], ["Si", 0.6206, 0.0411, 0.7504], ["O", 0.7088, 0.2224, 0.0445], ["Si", 0.9287, 0.7481, 0.8598], ["O", 0.408, 0.694, 0.1249], ["O", 0.2056, 0.3062, 0.8672], ["Ho", 0.1135, 0.6565, 0.0133], ["O", 0.408, 0.0722, 0.2213], ["O", 0.9971, 0.7955, 0.9656], ["O", 0.848, 0.7512, 0.3183], ["Si", 0.6325, 0.1106, 0.5039], ["Si", 0.2806, 0.1837, 0.5624], ["Si", 0.6126, 0.3062, 0.067], ["Ho", 0.3111, 0.7367, 0.2945], ["O", 0.4633, 0.3609, 0.7457], ["O", 0.6662, 0.434, 0.3568], ["O", 0.3135, 0.4333, 0.3985], ["Si", 0.9617, 0.4956, 0.7998], ["O", 0.5705, 0.022, 0.4135], ["Si", 0.5693, 0.3898, 0.8179], ["Si", 0.7105, 0.7818, 0.983], ["O", 0.948, 0.7137, 0.5208], ["O", 0.1555, 0.3633, 0.6628], ["O", 0.6823, 0.1206, 0.8407], ["O", 0.4225, 0.8801, 0.9998], ["O", 0.0403, 0.8176, 0.3465], ["O", 0.3641, 0.4936, 0.6038], ["Si", 0.4348, 0.3838, 0.6128], ["Si", 0.747, 0.9329, 0.5775], ["O", 0.0271, 0.2152, 0.3275], ["O", 0.012, 0.5586, 0.1224], ["O", 0.8676, 0.8965, 0.5745], ["O", 0.4834, 0.5222, 0.0237], ["O", 0.5201, 0.9844, 0.8174], ["Si", 0.7448, 0.7441, 0.2375], ["O", 0.2537, 0.7534, 0.9833], ["Si", 0.2617, 0.4201, 0.2734], ["O", 0.9654, 0.0298, 0.2091], ["Si", 0.09, 0.4497, 0.5854], ["O", 0.8715, 0.1997, 0.9081], ["O", 0.8417, 0.4545, 0.7683], ["Si", 0.1624, 0.2618, 0.7495], ["O", 0.4487, 0.6914, 0.8985], ["O", 0.3248, 0.5015, 0.1827], ["O", 0.1396, 0.4578, 0.2775], ["O", 0.0236, 0.0437, 0.9435], ["O", 0.516, 0.2489, 0.139], ["Si", 0.5397, 0.6023, 0.9278], ["O", 0.5106, 0.0697, 0.0218], ["O", 0.664, 0.8541, 0.504], ["Si", 0.6407, 0.5, 0.2405], ["O", 0.5408, 0.4068, 0.5371], ["Si", 0.0774, 0.5685, 0.2379], ["O", 0.7954, 0.0236, 0.0051], ["O", 0.6993, 0.9445, 0.7053], ["O", 0.1929, 0.5106, 0.9617], ["O", 0.0358, 0.2091, 0.7669], ["O", 0.1055, 0.0262, 0.3766], ["Si", 0.5912, 0.882, 0.3918], ["Si", 0.2219, 0.2273, 0.1264], ["Si", 0.1407, 0.3921, 0.9497], ["Si", 0.0622, 0.2471, 0.4554], ["O", 0.5812, 0.1054, 0.633], ["Ho", 0.3786, 0.9983, 0.3774], ["O", 0.7485, 0.408, 0.5572], ["O", 0.7086, 0.6154, 0.2299], ["O", 0.171, 0.5365, 0.5275], ["O", 0.0234, 0.4104, 0.8833], ["O", 0.9125, 0.0646, 0.739], ["O", 0.5179, 0.5421, 0.2443], ["Si", 0.2966, 0.5307, 0.4922], ["Si", 0.521, 0.9549, 0.9538], ["O", 0.5788, 0.5245, 0.8261], ["O", 0.1554, 0.1224, 0.1778], ["Si", 0.9577, 0.7181, 0.3822], ["O", 0.6582, 0.832, 0.2843], ["O", 0.2288, 0.1672, 0.6905]]}, "run_times": ["r²SCAN and HSE06 on the channel's crystal in our DFT code (8 atoms): 26 s on 16 vCPUs (Intel Xeon).", "melt, quench and vibrations of the glass with PET-MAD, 6 runs (115 atoms): 1,109 to 2,383 s each on 4 vCPUs (AMD EPYC, Intel Xeon).", "r²SCAN relaxation of the glass in our DFT code, 6 runs (115 atoms): 134 to 605 s each on 16 vCPUs (AMD EPYC, Intel Xeon).", "levels of the glass in our DFT code, once with HSE06 and twice with dielectric-dependent PBE0, 6 runs (115 atoms): 195 to 886 s each on 16 vCPUs (AMD EPYC, Intel Xeon).", "melt and quench of the insulator on the channel with PET-MAD, 10 runs (228 atoms): 553 to 1,497 s each on 16 vCPUs (AMD EPYC, Intel Xeon).", "r²SCAN relaxation of the stack in our DFT code, 10 runs (228 atoms): 93 to 312 s each on 16 vCPUs (AMD EPYC, Intel Xeon)."]}